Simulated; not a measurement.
{"formula": "NiTi3V2(PO4)6", "space_group": "R3", "property": "lattice thermal conductivity", "of": {"temperature_K": 600}, "method": {"name": "the phonons' Boltzmann equation with three-phonon, four-phonon and isotope scattering but none by spins, and wave-like tunnelling between branches, on forces from r²SCAN+U", "program": "The DFT code, phono3py 4.13 and FourPhonon 1.3, with our own scripts for the force constants", "known_error": "In our test of r²SCAN near 300 K on 7 crystals with such strongly damped phonons, it was typically a factor of 1.4 from the measured value, and mostly too low. None of those was a metal or a magnet, or held hydrogen."}, "notes": ["The crystal is taken as perfectly ordered, and any mixing of its elements on one kind of site, as in a solid solution, would usually lower the conductivity, and greatly if their masses differ widely.", "The conductivity is a mean over directions, for the perfect lattice as it is at 0 K, whether or not that survives to this temperature.", "The force constants were fitted to the forces in 92 randomly displaced supercells, with Born charges found by perturbation theory with PBEsol+U, on the crystal as relaxed in that, with a U of 6.2 eV on Ni and 2.4 eV on V.", "The forces are those of the ferromagnetic state that was calculated, at 0 K. Heat that the spins carry is left out, and so is their scattering of phonons. That scattering would lower the lattice's part, above all where the spins are disordered. In our test at 300 K, MnF₂, MnO and MnTe, and NiO and Fe₂O₃ with a U, came out at 0.7 to 1.4 times their measured conductivities, but Cr₂O₃ at 3.4 times.", "The strongest bonds set the cubic forces' share, which says little of a loosely held atom.", "The carriers' medians are weighted by the heat that each mode carries, and that of the free path needn't be the product of the other two. These medians follow whichever modes still carry the heat, so more scattering can raise them.", "Branches are counted from the lowest at each wavevector.", "The phonons' mesh has 225 wavevectors, and a listed mode's share of the heat is that of all its equivalent wavevectors together. The modes nearest Γ also stand for the longer waves that the mesh misses, so their shares, and those of the lowest frequencies, depend on the mesh. The four-phonon rates are sampled at random, so the lifetime and share of a mode that is scattered mostly that way can be far off.", "Tunnelling between branches is in the conductivity, and is left out of the shares of the heat and of the medians.", "An element's sites are numbered in the order in which the structure lists them.", "The heat capacity and the diffusivity too are the vibrations' alone.", "Wavevectors q are in the reciprocal axes of the conventional cell.", "The remaining notes are on the crystal's structure and ground state.", "In our tests on oxides, the gap in r²SCAN with a U missed measured ones by 0.5 eV on average, and was about as often too wide as too narrow.", "r²SCAN+U can choose the wrong magnetic order, or give one to a crystal that really has none."], "caution": "Some of these results are doubtful; see the notes after them.", "structure": {"cell": {"a": 8.565, "c": 20.625}, "sites": [["Ni", "3a", 0, 0, -0.0009], ["Ti", "3a", 0, 0, 0.2132], ["Ti", "3a", 0, 0, 0.5037], ["Ti", "3a", 0, 0, 0.7162], ["V", "3a", 0, 0, 0.36], ["V", "3a", 0, 0, 0.8589], ["P", "9b", 0.0405, 0.3741, 0.7728], ["P", "9b", 0.0399, 0.6681, 0.2755], ["O", "9b", 0.0018, 0.8097, 0.6698], ["O", "9b", 0.0044, 0.1906, 0.1674], ["O", "9b", 0.0036, 0.2043, 0.0449], ["O", "9b", 0.0184, 0.8365, 0.2824], ["O", "9b", 0.0224, 0.1851, 0.7823], ["O", "9b", 0.159, 0.6908, 0.2166], ["O", "9b", 0.1635, 0.4888, 0.1049], ["O", "9b", 0.1664, 0.6924, 0.5976]], "relaxed_in": "r²SCAN+U (U = 2.4 eV on Ni, 1.4 eV on Ti and 1 eV on V)", "starting_structure": "a calculated one from the Alexandria database"}, "values": {"conductivity_W_per_m_K": 2.4, "conductivity_by_axis_W_per_m_K": {"a": 2.4, "b": 2.4, "c": 2.3}, "isotopically_pure_conductivity_W_per_m_K": 2.4, "conductivity_in_100_nm_grains_W_per_m_K": 2.1, "conductivity_by_axis_within_one_100_nm_grain_W_per_m_K": {"a": 2.1, "b": 2.1, "c": 1.9}, "frequency_below_which_heat_is_carried_in_100_nm_grains_cm-1": {"50%": 71, "90%": 200}, "percent_of_heat_by_the_lowest_three_branches_in_100_nm_grains": 68, "lattice_thermal_diffusivity_mm2_per_s": 0.8, "isochoric_heat_capacity_MJ_per_m3_K": 2.95, "heat_carriers": {"median_free_path_nm": 24, "median_speed_km_per_s": 4.0, "median_lifetime_ps": 4.9, "percent_of_heat_capacity_that_carries_half_the_heat": 0.3}, "frequency_below_which_heat_is_carried_cm-1": {"50%": 57, "90%": 180}, "percent_of_heat_by_frequency_cm-1": {"0 to 50": 45, "50 to 100": 29, "100 to 150": 9, "150 to 200": 8, "200 to 250": 3, "250 to 300": 1, "over 300": 4}, "percent_of_heat_by_branch": {"1": 30, "2": 30, "3": 14, "4": 0, "5": 1, "6": 1, "7 to 108": 24}, "modes_that_carry_the_most_heat": [{"branch": 2, "at": "q = (1/5, 0, 0)", "equivalent_wavevectors": 6, "frequency_cm-1": 40, "speed_km_per_s": 4.3, "lifetime_ps": 10, "percent_of_heat": 7.2}, {"branch": 2, "at": "q = (0, 1/5, 1/3)", "equivalent_wavevectors": 6, "frequency_cm-1": 46, "speed_km_per_s": 4.2, "lifetime_ps": 12, "percent_of_heat": 6.6}, {"branch": 3, "at": "q = (1/5, 0, 0)", "equivalent_wavevectors": 6, "frequency_cm-1": 72, "speed_km_per_s": 7.1, "lifetime_ps": 3.4, "percent_of_heat": 6.6}, {"branch": 1, "at": "q = (0, 1/5, 1/3)", "equivalent_wavevectors": 6, "frequency_cm-1": 44, "speed_km_per_s": 4.1, "lifetime_ps": 12, "percent_of_heat": 6.3}, {"branch": 1, "at": "q = (1/5, 0, 0)", "equivalent_wavevectors": 6, "frequency_cm-1": 39, "speed_km_per_s": 4.2, "lifetime_ps": 7.5, "percent_of_heat": 5.2}, {"branch": 3, "at": "q = (0, 0, 1/3)", "equivalent_wavevectors": 2, "frequency_cm-1": 41, "speed_km_per_s": 7.5, "lifetime_ps": 12, "percent_of_heat": 4.9}, {"branch": 1, "at": "q = (1/5, 0, 1/3)", "equivalent_wavevectors": 6, "frequency_cm-1": 44, "speed_km_per_s": 3.9, "lifetime_ps": 9.7, "percent_of_heat": 4.5}, {"branch": 2, "at": "q = (1/5, 0, 1/3)", "equivalent_wavevectors": 6, "frequency_cm-1": 46, "speed_km_per_s": 4.3, "lifetime_ps": 7.4, "percent_of_heat": 4.2}], "heat_capacity_weighted_anharmonic_linewidth_percent_of_frequency": 4.6, "cubic_forces_at_classical_thermal_displacements_percent_of_harmonic": 19, "four_phonon_percent_of_heat_carrying_phonons_scattering": 23, "tunnelling_percent_of_conductivity": 42}, "ground_state": {"method": "r²SCAN+U", "program": "dft", "energy_above_hull_meV_per_atom": 28, "magnetic_order": "ferromagnetic", "kind_of_order_is_decided_in_this_method": false}, "notes_on_the_results": {"notes": ["The conductivity would be 24% higher without four-phonon scattering, and unchanged in the relaxation-time approximation.", "Our own correction for the longest sound waves, which phono3py's mesh samples poorly, gives 11% of the conductivity.", "The grains' walls are taken to scatter every phonon. The conductivity in grains includes 1.0 W/(m K) of tunnelling, which was calculated again with the walls' scattering added to the modes' widths. The values by axis within one grain include tunnelling.", "Tunnelling isn't calculated again for the mean values without four-phonon scattering and with one isotope of each element, but is held at 1.00 W/(m K).", "By the fitted force constants, the lowest optical mode at Γ is 100 cm⁻¹, with 85% of its kinetic energy on O (37% on O6 and 32% on O1) and 10% on P; and the lowest mode of the waves that double the cell, at q = (1/2, 0, 1/2), is 74 cm⁻¹, with 59% of its kinetic energy on O (15% on O6 and 10% on O3), 13% on P and 10% on Ti. A mode can be low because its atoms are heavy, so these shares needn't show which atom is held most loosely.", "At 600 K its phonons are strongly damped. Heat then also shifts their frequencies, which is left out, and can change the value by a third or more.", "A separate calculation of its harmonic spectrum, by frozen waves, found no imaginary mode at its own wavevectors.", "The remaining notes are on the crystal's structure and ground state.", "The lowest calculated mixture of competing phases rests on the fitted energy of Ni, with which that metal's compounds are usually off by 0.1 eV for each of its atoms, and seldom by over 0.3. Alloys and other metal-rich compounds of Ni are left out in r²SCAN+U, and one of them might lower the mixture.", "The magnetic order is undecided, since the lowest states are too close to rank with confidence."]}, "run_times": {"this_property": ["Drawing of randomly displaced supercells: 6 s on 4 vCPUs (AMD EPYC).", "r²SCAN+U single point, 96 runs (spin-polarised): from 44 s (108 atoms, 4 k-points) to 12 min (180 atoms, 4 k-points) on 16 vCPUs (Intel Xeon), summing to 4.7 h.", "PBEsol+U single point (36 atoms, 3×3×3 k-mesh, spin-polarised): 41 s on 4 vCPUs (Intel Xeon).", "PBEsol+U single point, 2 runs (36 atoms, spin-polarised): 36 s (98 k-points) and 38 s (128 k-points) on 16 vCPUs (Intel Xeon).", "PBEsol+U relaxation (36 atoms, 50 k-points, spin-polarised, 7 steps): 59 s on 16 vCPUs (Intel Xeon).", "PBEsol+U single point with band energies, 3 runs (36 atoms, 98 k-points, spin-polarised): from 39 s (bands at 12 k-points) to 1.8 min (bands at 71 k-points) on 16 vCPUs (Intel Xeon), summing to 3.6 min.", "PBEsol+U DFPT permittivity and Born charges with their ground state (36 atoms, 4×4×4 k-mesh, further k-points of its own for the field's response, spin-polarised): 2.5 min on 16 vCPUs (Intel Xeon).", "phono3py and FourPhonon, phonon Boltzmann transport with three-phonon scattering and randomly sampled four-phonon processes, after a fit of force constants to given forces (36 atoms, 225 three-phonon q-points): 24 min on 16 vCPUs (Intel Xeon).", "Together these used 85 vCPU-hours."]}}